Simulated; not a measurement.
{"film": "amorphous Sc₂O₃", "gas": "Ne", "method": "Plane-wave PAW DFT in VASP 6.6.1, at Γ, in fixed periodic cells with one neutral molecule or atom of the gas. The learned potential PET-MAD-S 1.6, with D3, proposed the sites and paths, and chose the optimiser's steps. Any structure here was then relaxed on r²SCAN+rVV10's own forces, with a cutoff of 400 eV and VASP's standard PAW datasets for most non-metals. Those settings also gave the vibrations, and leave multiple bonds such as N₂'s about 1% too long. Energies are single points at those structures, with more accurate datasets and a cutoff of 600 eV, in r²SCAN+rVV10, rev-vdW-DF2, PBE0-D3(BJ) and r²SCAN. The last lacks long-range dispersion, and any of them may prefer another site or path than the first's. Spin is assumed to be absent. Energies have no zero-point or thermal term, unless they say so.", "cells": "The film is modelled by 6 periodic cells, with no surface, which were chosen from 11 for a low energy and a wide gap. First the learned potential PET-MAD-S 1.6 quenched them from the melt at a median of about 300 K/ps, with springs to keep hot anions from pairing. r²SCAN, in an earlier build of our DFT code, then aged each by keeping whichever of over 100 local disturbances lowered it, and r²SCAN+rVV10 relaxed it to zero stress. This case tried 5 of them, with their atoms relaxed again in VASP.", "check_against_measurements": "This case has no verdict of its own. r²SCAN+rVV10's medians, with zero-point energy, were compared with measurements by marks that were set beforehand. For He, Ne, H₂, O₂, Ar and N₂ in plain, melt-quenched amorphous SiO₂ they're 0.07 eV from silica glass's heats of solution on average, and five bind too strongly. That passes the mark of 0.1 eV, but is 64% of their mean size, so it shows little more than that they're small. SiO₂ of ordinary density that was built by bond switching does the same.", "known_errors": "These are in r²SCAN+rVV10, with percentages of the values' mean size. A case's cells scatter by 0.12 eV (33%) on average, as a standard deviation, so a median of five is itself rough. In cells of 22 films, nearly all of light elements, eight k-points, relaxing at the final settings, or single points in a second code (our DFT code) each moved the value by at most 0.006 eV (under 2%) on average, as did eight copies of the cell with one molecule, in the learned potential. A harder search from another seed found a site more than 0.05 eV lower in 1 of 30 cells, by 0.38 eV (57% of that one).", "film_alone": {"atoms_in_a_cell": {"O": 63, "Sc": 42}, "density_g_per_cm3": 3.84, "median_gap_at_Γ_eV": {"r²SCAN+rVV10": 4.22, "rev-vdW-DF2": 3.73, "PBE0-D3(BJ)": 6.22, "r²SCAN": 4.23}}, "definitions": "A cell's energy of solution is that of moving one molecule or atom from the vacuum to the lowest site found in that cell, and is negative where it binds. The gas has to stay whole, with no new covalent bond, though it may bind to a metal's ion, and H₂O, NH₃, HF and H₂ to any cation. The potential relaxed it from dozens of starts in each cell, and r²SCAN+rVV10 from the lowest few of those. A real film also has rare sites that cells so small lack, which could hold the first of a gas more tightly. The gas's vibrations are harmonic, with the film held. One whose force constant is negative or under 0.05 eV/Å² is listed as soft, and is raised to that wherever it's used. The film's strain energy is that of its atoms as they stand, with the gas taken away, minus the relaxed film's. Two of the film's atoms count as bonded up to 0.33 Å beyond their covalent radii's sum, but not a metal to a metal, Si or Ge, nor two cations that only share an edge. A bond is listed as broken or made only if their distance also changes by more than 0.5 Å.", "cells_with_a_value": 5, "median_energy_of_solution_eV": {"r²SCAN+rVV10": 0.75, "rev-vdW-DF2": 0.93, "PBE0-D3(BJ)": 0.99, "r²SCAN": 0.91}, "methods_with_dispersion_agree": {"on_the_sign": true, "spread_eV": 0.24, "as_a_percent_of_r²SCAN+rVV10's": 32}, "r²SCAN+rVV10's_median_with_the_gas's_zero-point_energy_eV": 0.78, "by_cell": {"cell 1": {"energy_above_the_free_gas_eV": {"r²SCAN+rVV10": 1.05, "rev-vdW-DF2": 1.25, "PBE0-D3(BJ)": 1.19, "r²SCAN": 1.2}, "r²SCAN+rVV10": {"zero-point_energy_above_the_free_gas's_eV": 0.04, "gas's_wavenumbers_per_cm": [170, 230, 290], "nearest_contacts_Å": "Ne···O 2.33, Ne···O 2.35, Ne···O 2.44, Ne···O 2.45, Ne···O 2.70, Ne···Sc 2.70", "gas's_Bader_charge": -0.07, "from_its_centre_to_the_untouched_film's_nearest_atom_Å": 2.06, "film's_largest_move_Å": "O 0.31", "film's_strain_energy_eV": 0.31, "film's_bonds_changed": "none", "film's_atoms_within_4_Å_of_that_centre": "O 0.96 1.15 1.79; O 0.90 0.35 -2.14; O -2.20 -0.58 0.89; O 0.47 -2.38 -0.37; O -2.11 0.99 -1.37; Sc -0.31 2.01 -1.78; Sc -0.39 -0.01 2.72; Sc -2.20 1.59 0.57; Sc 2.01 -1.36 -1.42; O -0.69 2.90 0.07; Sc -1.19 -2.55 1.02; O 3.11 -0.69 0.17; Sc 2.80 0.22 1.96; Sc -3.11 -1.02 -1.01; O -1.75 -1.47 -2.60; O 1.55 -1.10 3.00; O -0.81 -1.99 2.91; Sc -0.12 -0.56 -3.58; O 1.60 2.76 -1.77; Sc 0.77 3.06 1.84; O -2.25 1.32 2.61; O -2.23 -2.97 -0.60; Sc -0.62 -3.21 -1.86; O 0.78 -2.35 -3.07"}}, "cell 2": {"energy_above_the_free_gas_eV": {"r²SCAN+rVV10": 0.75, "rev-vdW-DF2": 0.93, "PBE0-D3(BJ)": 0.99, "r²SCAN": 0.91}, "r²SCAN+rVV10": {"zero-point_energy_above_the_free_gas's_eV": 0.04, "gas's_wavenumbers_per_cm": [120, 190, 300], "nearest_contacts_Å": "Ne···O 2.42, Ne···O 2.45, Ne···Sc 2.46, Ne···O 2.53, Ne···O 2.59, Ne···Sc 2.64", "gas's_Bader_charge": -0.06, "from_its_centre_to_the_untouched_film's_nearest_atom_Å": 1.94, "film's_largest_move_Å": "O 0.51", "film's_strain_energy_eV": 0.24, "film's_bonds_changed": {"made": {"Sc–O": 1}}, "film's_atoms_within_4_Å_of_that_centre": "O -0.35 -1.38 1.96; O 1.09 2.19 0.21; Sc -0.40 2.01 -1.36; O 0.89 0.69 -2.27; O -0.37 -2.29 -1.15; Sc -1.53 -2.09 0.52; O -2.06 0.79 -1.52; O -2.58 -0.06 1.10; Sc 1.67 -1.26 1.90; O 1.62 0.71 2.44; O 2.96 -0.48 0.38; Sc 0.88 -1.20 -2.66; O -1.48 2.86 0.42; Sc 2.84 1.40 0.88; Sc -1.69 -0.03 2.91; Sc 0.17 2.73 2.00; Sc -3.06 1.68 0.11; O 2.33 -2.23 -1.63; O -3.19 -2.01 -0.69; O -1.20 1.83 3.21; Sc 1.17 -3.69 -0.70; Sc -3.33 -0.55 -2.14"}}, "cell 3": {"energy_above_the_free_gas_eV": {"r²SCAN+rVV10": 0.34, "rev-vdW-DF2": 0.53, "PBE0-D3(BJ)": 0.52, "r²SCAN": 0.49}, "r²SCAN+rVV10": {"zero-point_energy_above_the_free_gas's_eV": 0.03, "gas's_wavenumbers_per_cm": [90, 200, 240], "nearest_contacts_Å": "Ne···O 2.54, Ne···O 2.56, Ne···Sc 2.61, Ne···Sc 2.61, Ne···O 2.61, Ne···O 2.69", "gas's_Bader_charge": -0.06, "from_its_centre_to_the_untouched_film's_nearest_atom_Å": 2.47, "film's_largest_move_Å": "O 0.09", "film's_strain_energy_eV": 0.05, "film's_bonds_changed": "none", "film's_atoms_within_4_Å_of_that_centre": "O -0.39 -0.89 -2.35; O 1.68 -0.27 1.91; Sc -1.95 0.46 -1.67; Sc 2.51 0.70 0.23; O -1.66 2.01 -0.13; O -2.63 -0.58 0.00; O 2.37 -1.25 -0.46; O -1.22 0.40 2.49; O 1.39 2.23 1.13; Sc -1.98 -1.46 1.82; Sc 1.51 -2.36 1.26; Sc 0.56 1.28 2.77; Sc 1.27 -2.09 -2.00; O -0.15 -2.21 2.39; Sc -0.24 3.30 0.50; O -0.83 1.65 -3.03; O 0.78 -3.48 -0.46; Sc -2.84 1.51 1.67; O 2.83 2.25 -1.39; O 2.14 -0.46 -3.24"}}, "cell 4": {"energy_above_the_free_gas_eV": {"r²SCAN+rVV10": 0.28, "rev-vdW-DF2": 0.44, "PBE0-D3(BJ)": 0.49, "r²SCAN": 0.43}, "r²SCAN+rVV10": {"zero-point_energy_above_the_free_gas's_eV": 0.03, "gas's_wavenumbers_per_cm": [120, 140, 210], "nearest_contacts_Å": "Ne···O 2.56, Ne···O 2.62, Ne···O 2.71, Ne···O 2.74, Ne···O 2.78, Ne···Sc 2.80", "gas's_Bader_charge": -0.06, "from_its_centre_to_the_untouched_film's_nearest_atom_Å": 2.08, "film's_largest_move_Å": "O 0.99", "film's_strain_energy_eV": 0.14, "part_of_that_which_stays_once_the_film_is_relaxed_without_the_gas_eV": 0.08, "film's_bonds_changed": {"broken": {"Sc–O": 1}, "made": {"Sc–O": 2}}, "film's_atoms_within_4_Å_of_that_centre": "O -1.80 -1.19 -1.38; O 2.36 1.14 0.10; O -1.95 -1.01 1.58; O -0.78 2.62 0.11; O 0.69 -1.36 2.33; Sc 0.01 2.23 -1.69; Sc 2.46 -0.36 -1.37; O 1.37 -2.01 -1.59; Sc 2.34 -0.12 1.78; O 1.13 0.69 -2.73; Sc -3.07 -0.51 0.00; O 1.09 1.25 2.69; Sc -0.69 0.04 3.13; Sc -0.55 -2.78 -1.70; O 3.05 -1.40 0.38; Sc -0.70 -2.89 1.80; Sc 0.05 2.89 2.01; O -1.34 1.53 -2.93; O -1.66 1.86 2.62; O -3.31 1.52 -0.54; O -1.22 -3.76 0.05; Sc -0.58 -0.06 -3.91"}}, "cell 5": {"energy_above_the_free_gas_eV": {"r²SCAN+rVV10": 1.05, "rev-vdW-DF2": 1.28, "PBE0-D3(BJ)": 1.29, "r²SCAN": 1.21}, "r²SCAN+rVV10": {"zero-point_energy_above_the_free_gas's_eV": 0.05, "gas's_wavenumbers_per_cm": [140, 280, 340], "nearest_contacts_Å": "Ne···Sc 2.28, Ne···O 2.36, Ne···O 2.37, Ne···Sc 2.40, Ne···O 2.43, Ne···O 2.60", "gas's_Bader_charge": -0.06, "from_its_centre_to_the_untouched_film's_nearest_atom_Å": 2.21, "film's_largest_move_Å": "Sc 0.15", "film's_strain_energy_eV": 0.19, "film's_bonds_changed": "none", "film's_atoms_within_4_Å_of_that_centre": "Sc 2.19 -0.29 -0.55; O -1.91 -0.26 -1.36; O -0.92 1.08 1.90; Sc -2.02 1.30 0.11; O 0.86 -1.88 -1.27; O 2.06 1.36 0.81; O 1.80 -1.53 1.17; O 1.71 1.28 -1.67; O -0.72 2.57 -0.69; Sc 0.57 -0.52 2.75; O -0.70 -1.92 2.04; Sc 0.33 -2.83 0.51; Sc 0.58 2.47 1.71; Sc -0.88 -1.82 -2.44; O -1.60 -2.75 -0.57; Sc 0.35 2.49 -2.58; O -3.62 0.16 0.75; Sc -3.38 -1.60 -0.45; O 1.60 1.45 3.31"}}}, "run_times": ["r²SCAN+rVV10 relaxation and vibrations of the free gas, in VASP (1 atoms): 50 s on 16 vCPUs (AMD EPYC).", "single points in r²SCAN+rVV10, then rev-vdW-DF2, then r²SCAN, then PBE0-D3(BJ), in VASP, 16 runs (1 to 106 atoms): 209 to 6,224 s each on 16 vCPUs (AMD EPYC, Intel Xeon).", "r²SCAN+rVV10 relaxation of the film alone, in VASP, 12 runs (105 atoms): 303 to 1,558 s each on 16 vCPUs (AMD EPYC, Intel Xeon).", "the search for sites and paths with the learned potential PET-MAD-S 1.6, 5 runs (106 atoms): 2,072 to 7,821 s each on 16 vCPUs (AMD EPYC, Intel Xeon).", "r²SCAN+rVV10 relaxation of the gas at a site, in VASP, 15 runs (106 atoms): 277 to 961 s each on 16 vCPUs (AMD EPYC, Intel Xeon).", "r²SCAN+rVV10 search for the saddle at a top, in VASP, 41 runs (106 atoms): 503 to 4,561 s each on 16 vCPUs (AMD EPYC, Intel Xeon).", "r²SCAN+rVV10 relaxations from both sides of the highest top, in VASP, 5 runs (106 atoms): 2,316 to 4,768 s each on 16 vCPUs (AMD EPYC, Intel Xeon).", "single points in r²SCAN+rVV10, in VASP, 10 runs (105 atoms): 414 to 651 s each on 16 vCPUs (AMD EPYC, Intel Xeon).", "r²SCAN+rVV10 vibrations of the gas in the held film, in VASP, 10 runs (106 atoms): 573 to 1,268 s each on 16 vCPUs (AMD EPYC, Intel Xeon).", "r²SCAN+rVV10 second search for a saddle, with the electrons converged to 1e-7 eV, in VASP, 4 runs (106 atoms): 1,332 to 1,688 s each on 16 vCPUs (AMD EPYC, Intel Xeon)."]}